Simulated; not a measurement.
{"formula": "Tl3Mg2NpSe6", "space_group": "C2/m", "property": "orbital make-up of the electronic states", "method": {"name": "r²SCAN+rVV10, with Löwdin's projections of the states", "program": "our DFT code", "known_error": "In our tests on 61 crystals, our DFT code and VASP agreed within 0.05 eV on a centre and 1 point on a share nine times in ten, but another choice of orbitals often changes a share by 10 to 60% of itself, and typically moves a centre by 0.1 eV, or by 0.3 for an early metal's d and 0.7 for a metal's p."}, "notes": ["Our DFT code projects the states on free atoms' orbitals, made orthogonal by Löwdin's method, and our own script averages over energy, so counts and shares are approximate.", "The remaining notes are on the crystal's structure and ground state.", "A partly filled 5f shell has several states in r²SCAN, and a calculation can end in one that is up to 0.1 eV per atom above the lowest, with another gap and another ranking of the magnetic orders.", "The ground state's moments on neptunium are the spins alone, without the orbital moments that spin–orbit coupling brings. The real moments on neptunium, and their order, may be quite different, or they may vanish.", "r²SCAN puts the filled 5f levels of neptunium too high and the empty ones too low, so the real gap may be much wider than r²SCAN's.", "r²SCAN+rVV10 can choose the wrong magnetic order, or give one to a crystal that really has none."], "structure": {"cell": {"a": 6.953, "b": 11.942, "c": 7.978, "beta": 107.17}, "sites": [["Tl", "2a", 0, 0, 0], ["Tl", "4g", 0, 0.3333, 0], ["Mg", "4h", 0, 0.164, 0.5], ["Np", "2d", 0, 0.5, 0.5], ["Se", "4i", 0.2341, 0, 0.7044], ["Se", "8j", 0.2315, 0.3335, 0.6992]], "relaxed_in": "r²SCAN+rVV10", "starting_structure": "a calculated one from the Alexandria database"}, "values": {"filled_shells": null, "shares_of_the_band_edges_percent": null}, "ground_state": {"method": "r²SCAN+rVV10", "program": "our DFT code", "energy_above_hull_meV_per_atom": 53, "magnetic_order": "antiferromagnetic"}, "notes_on_the_results": {"notes": ["A run for this analysis departs from the ground state's: the gap between the same k-points is 0.80 eV in place of 0.44. So one of the two isn't converged, or they are in different states. For that reason its figures, which follow, don't count as the crystal's values. Filled states per atom, of the shells that this analysis covers, with their centre, and in brackets their mean energies around the 10% and the 90% mark: Tl 6s, 1.8 electrons at −4.11 eV (−5.69 to −0.51); Tl 6p, 1.0 electrons at −4.26 eV (−12.03 to −1.04); Np 6d, 2.5 electrons at −3.89 eV (−12.12 to −0.96); Np 5f, 3.8 electrons at −0.79 eV (−1.79 to −0.11); Se 4p, 4.6 electrons at −1.78 eV (−3.85 to −0.47). Energies are from the valence-band top, and states are counted down to −12 eV, or −17 for Tl 6s, Tl 6p, Np 6d and Se 4p. A shell may have gaps between its marks, and a little weight in a distant band can pull either one far out. The d shell of Np is wide enough to take in part of its neighbours' states, so its count can be too high. In reality the 5f states of Np are much changed by spin–orbit coupling and by correlation, which are left out, so their figures are only a rough guide.", "A run for this analysis departs from the ground state's: the gap between the same k-points is 0.80 eV in place of 0.44. So one of the two isn't converged, or they are in different states. For that reason its figures, which follow, don't count as the crystal's values. States within 0.3 eV of the valence-band top: 49% Se 4p, 34% Np 5f, 11% Tl 6s, 2% Np 6d and 1% Tl 6p. The highest filled state itself is 50% Np 5f, 40% Se 4p, 8% Tl 6s and 1% Tl 6p. States within 0.3 eV of the conduction-band bottom: 55% Np 5f, 37% Se 4p, 2% Tl 6p, 2% Tl 6s and 3% in other orbitals. The lowest empty state itself is 47% Np 5f, 40% Se 4p, 6% Tl 6s, 3% Tl 6p, 1% Np 6d and 3% in other orbitals. The analysis covers only Tl 6s, Tl 6p, Np 6d, Np 5f and Se 4p, so any other shell, such as the s of Mg and Np, counts among the other orbitals, however large its part. In reality the 5f states of Np are much changed by spin–orbit coupling and by correlation, which are left out, so their figures are only a rough guide."]}, "run_times": {"this_property": ["Our DFT code, r²SCAN+rVV10 single point with density of states (24 atoms, 45 k-points, 288-point k-mesh for the density of states, spin-polarised): 8.3 min on 16 vCPUs (Intel Xeon).", "Our DFT code, r²SCAN+rVV10 single point with density of states (24 atoms, 150 k-points, 288-point k-mesh for the density of states, spin-polarised): 14 min on 32 vCPUs (Intel Xeon).", "Together these used 9.5 vCPU-hours."]}}